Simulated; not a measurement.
{"material": "amorphous SiO₂/largely crystalline HfO₂ with an oxide layer of 75% Ca and 25% Nb", "family": "dipole layers between amorphous silica and largely crystalline hafnia", "design": {"dopant": "Nb", "codopant": "Ca", "share": 75}, "added_cations_1e14_per_cm2": {"Ca": 5.44, "Nb": 1.81}, "method": "Learned potentials made this structure. NEP89 quenched the two films, and PET-MAD relaxed them, and then, with every mass set to 25 u, melted the middle of the stack at 5000 K, held it at 3200 K for 4.5 ps, cooled it to 1400 K in 9 ps and then to 100 K, and relaxed it. r²SCAN in our DFT code at 500 eV (PAW, Γ point, dipole correction) then relaxed it for up to 12 steps, towards 0.12 eV/Å. Atoms tagged 0 stayed where the potentials put them, and those tagged 2 moved as one body. The undoped stacks' and crystalline oxides' values were calculated beforehand in our DFT code, with the same PAW files. A threshold shift is the vacuum step of a blank, which is the same stack with a layer of HfO₂, less this stack's.", "check_against_measurements": {"summary": "This method missed its check against measured shifts twice. At first, against the stack with no layer, only three of La, Al, Y, Mg and Sc had the right sign, where four were asked. The blank was brought in after that, and Ti, Ta, Sr and three lanthanides were tried, the last with Y standing in for them in the melt. Differences between layers were then 0.32 V off (root mean square), where 0.25 was allowed and predicting no change gives 0.44. Against the blank, ten of the 11 shifts were too negative, and two of the three measured as positive weren't reproduced. The most negative shift was about twice the largest reported for it, and for the four new elements with negative measured shifts, differences were no better than predicting none. So the check supports a large change's direction, and not its size. Most measured doses are unknown, and two values are inferred from abstracts. The other elements, and the gap, thickness and energy, are unchecked.", "properties": {"threshold shift": {"bar": "missed, with differences between layers 0.32 V off, where 0.25 was allowed and predicting no change gives 0.44, and two of three measured positive shifts not reproduced", "least_change_taken_as_resolved": "0.75 V"}}}, "limits": "There is no silicon channel, gate metal or fixed charge, and the layer was put at the interface by hand. The potentials have no explicit long-range electrostatics. PET-MAD's energies favour large dipoles more than r²SCAN's do, so it probably exaggerates differences between layers. The slab's free faces can set its gap. The melt's height is fixed by an assumed volume for each oxide, which the added thickness mostly repeats.", "zero_of_the_shifts": "The blank only adds HfO₂ to HfO₂, which should shift nothing, yet its vacuum step lies 0.26 ± 0.05 V from that of the stack with no layer, for an unknown cause. So the zero of these shifts is unsure by about that much, and those from the blank were mostly more negative than the measured ones.", "cells": 128, "threshold_shift_V": {"mean": -0.777, "standard_error": 0.077}, "added_thickness_angstrom": {"mean": 2.355, "standard_error": 0.025}, "slab_gap_r2SCAN_plus_HSE06_opening_eV": {"mean": 4.589, "standard_error": 0.043}, "energy_per_cation_from_crystalline_oxide_eV": {"mean": -0.61, "standard_error": 0.027}, "single_cells_shifts_V": [-0.09, -1.26, -1.79, -0.93, -3.24, 0.75, -0.11, -0.44, -1.26, 0.67, -3.19, -1.06, -1.99, -1.84, -0.47, -0.39, -0.83, -2.4, -0.57, 0.79, -1.06, 0.42, -1.09, -0.04, -1.23, 0.75, -0.43, -0.61, -1.26, -1.1, -1.74, -1.81, -0.07, -1.83, -0.08, -1.76, 0.09, -0.47, -0.36, -1.49, -0.99, 0.27, -0.26, -0.82, -0.2, -0.03, 0.46, -1.06, -0.81, 0.28, -1.09, -1.47, -0.53, -0.87, 0.47, -0.65, -0.95, -0.81, -0.57, -1.19, -1.55, -0.56, -1.14, -2.4, -1.13, -1.91, -1.31, -1.55, -0.76, 1.13, -1.2, -1.08, -1.26, 0.66, 0.29, -1.66, -1.61, -1.17, -0.86, -0.41, -1.13, -0.44, -0.78, -1.21, 0.03, -1.43, -1.29, -0.19, -1.09, -1.68, -1.86, 0.48, -0.51, 0.32, -0.66, -1.83, -2.02, 0.46, -2.1, -0.34, -0.93, -1.01, 0.79, -1.41, 0.12, -2.51, -1.24, -0.46, -0.63, -0.37, -1.04, -1.13, -0.87, -0.84, -0.21, 0.56, -1.48, -0.99, 0.47, -1.28, 0.54, -2.54, -0.29, -0.41, -0.55, 0.09, -0.78, 1.29], "report": "Means over 128 cells, each ± its standard error. Learned potentials melted, quenched and relaxed them, and r²SCAN relaxed their middles further.\nThreshold shift from the blank: −0.78 ± 0.08 V. Single cells scatter by 0.87 V, with quartiles of −1.26, −0.83 and −0.21 V.\nThat is a dipole of −0.28 ± 0.03 D for each added cation, counted positive where the hafnia's side is positive.\nFrom the stack with no layer, the shift would be −0.51 ± 0.08 V. The check against measurements didn't settle which zero is better.\nFormal ionic charges on the same atoms, with no electronic screening, would give −1.11 ± 0.28 V from the blank.\nIn 4 of the cells, HSE06 at fixed atoms moves the shift by −0.03 ± 0.02 V. That isn't included.\nNo measured shift was compared for Ca.\nNo measured shift was compared for Nb.\nCa: effective coordination number 4.8, with Ca–O bonds of 2.34 Å. Of its oxygens, 51% also bind Si and 50% Hf. Its depths have a standard deviation of 2.1 Å.\nNb: effective coordination number 4.5, with Nb–O bonds of 1.91 Å. Of its oxygens, 26% also bind Si and 54% Hf. Its depths have a standard deviation of 1.3 Å.\nAgainst the stack with no layer, Si–O–Si bridges change by −1.6 ± 0.2 a cell, and oxygens on just one Si by +3.3 ± 0.4. Against the blank, whose HfO₂ itself opens about two bridges, they change by +0.4 ± 0.2 and −0.8 ± 0.3.\nThickness added to the stack with no layer: +2.35 ± 0.02 Å. The melt was held 2.35 Å taller, by an assumed 32.3 Å³ for each added cation with its oxygen, so this thickness mostly repeats an input.\nGap of the whole slab: 4.59 ± 0.04 eV, against 5.09 in the blank. It is r²SCAN's mean of 3.45 eV, plus the 1.14 eV that HSE06 adds in 4 of the cells.\nIn r²SCAN the highest filled state lies 95% on O, with 29% in the two unmelted outer layers. In r²SCAN the lowest empty state lies 51% on Nb, 37% on O, 6% on Hf, with 9% in the two unmelted outer layers. A state's shares are as our DFT code divides it among the atoms, and another division would give other shares.\nEnergy to take in a cation from CaO (space group 225, relaxed in r²SCAN in VASP) and Nb₂O₅ (space group 15, relaxed in r²SCAN in VASP): −0.61 ± 0.03 eV. It includes what the fast quench leaves in the glass.\nr²SCAN's root mean square force on the melted atoms was 0.22 eV/Å before it relaxed them. The largest force left in a cell has a median of 0.10 eV/Å, and is at most 1.39.", "run_times": ["melt and quench of 2 cells with the learned potential PET-MAD, 64 runs (163 atoms): 3,437 to 7,328 s each on 4 vCPUs (AMD EPYC).", "r²SCAN relaxation in our DFT code, 128 runs (163 atoms): 124 to 927 s each on 16 vCPUs (AMD EPYC, Intel Xeon).", "HSE06 single point in our DFT code, 4 runs (163 atoms): 582 to 1,084 s each on 16 vCPUs (AMD EPYC, Intel Xeon)."]}